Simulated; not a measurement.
{"formula": "K2CaYbBi2", "space_group": "P-4m2", "property": "band gap", "method": {"name": "HSE06, without phonons or spin–orbit coupling, but for the values that name the coupling", "program": "dft", "known_error": "In our tests on two compounds of divalent ytterbium, HSE06's gap without spin–orbit coupling was 0.3 and 0.85 eV narrower than the measured one."}, "notes": ["HSE06's band edges were sought on its k-mesh, at points where the ground state's bands lie at or near their edges, and where its own levels pointed to a narrower gap. So a place that symmetry doesn't fix is usually taken from those bands, and is only rough.", "The change that spin–orbit coupling makes to the gap is from HSE06 made self-consistent with it.", "HSE06 puts ytterbium's filled 4f levels too high, so a gap that starts from them is too narrow, and far too narrow with the coupling.", "Coordinates of k are in the reciprocal axes of the conventional cell.", "The remaining notes are on the crystal's structure and ground state.", "r²SCAN binds trivalent Yb too weakly, by about 0.6 eV for each Yb atom beyond its usual error, and divalent YbCl₂ by 0.4, in our tests against measurement.", "r²SCAN puts ytterbium's filled 4f states too high, so the real gap may be much wider than r²SCAN's."], "structure": {"cell": {"a": 5.319, "c": 8.406}, "sites": [["K", "2g", 0, 0.5, 0.3648], ["Ca", "1a", 0, 0, 0], ["Yb", "1b", 0.5, 0.5, 0], ["Bi", "2g", 0, 0.5, 0.7898]], "relaxed_in": "r²SCAN+rVV10", "starting_structure": "a calculated one from the Open Quantum Materials Database"}, "values": {"band_gap_eV": 1.3, "gap_type": "indirect", "valence_top_at": "near k = (0.25, 0.25, 0.5)", "conduction_bottom_at": "Γ", "least_direct_gap_eV": 1.44, "least_direct_gap_at": "Γ", "band_gap_with_spin_orbit_eV": 0.86, "least_direct_gap_with_spin_orbit_eV": 0.89}, "ground_state": {"method": "r²SCAN+rVV10", "program": "dft", "energy_above_hull_meV_per_atom": 7, "band_gap_eV": 0.16, "band_gap_with_spin_orbit_eV": 0.0, "magnetic_order": "none"}, "notes_on_the_results": {"notes": ["The remaining notes are on the crystal's structure and ground state.", "Spin–orbit coupling takes the ground state's density of states at the Fermi level from 0.00 to 2.48 per eV per atom."]}, "run_times": {"this_property": ["HSE06 single point with band energies, 2 runs (6 atoms): 62 s (64 k-points, bands at 1 k-point) and 1.7 min (75 k-points, bands at 6 k-points) on 16 vCPUs (Intel Xeon).", "HSE06+SOC single point with band energies, 2 runs (6 atoms, 75 k-points): 8.7 min (bands at 5 k-points) and 9.4 min (bands at 2 k-points) on 16 vCPUs (Intel Xeon).", "Together these used 5.6 vCPU-hours."]}}